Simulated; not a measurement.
{"material": "amorphous Ga₇₉Ge₂₁ oxide", "nominal_atomic_percent": {"Ga": 30.33, "Ge": 8.06, "O": 61.61}, "how_its_cells_were_made": "The learned potential PET-MAD-S 1.6 cooled 6 melts of about 99 atoms (starting temperature 3200 to 3600 K) at 71 to 80 K/ps, with its pressure corrected to DFT's, to 45% of their starting temperature, and then to 300 K in a few ps. VASP, in r²SCAN+rVV10 without spin, then relaxed each glass's atoms and volume at 0 K. Springs kept the hot anions from pairing. So fast a quench leaves more disorder than a real glass has, and the composition may really crystallise or unmix.", "cell": "Number 6 of 6. One cell's values scatter about the glass's.", "atoms_in_the_cell": {"Ga": 30, "Ge": 8, "O": 61}, "structure": {"method": "A learned potential's quench, last relaxed in r²SCAN+rVV10 by our DFT code.", "cubic_cell_side_angstrom": 10.551, "positions_angstrom": {"Ga": [[1.95, 6.33, 0.22], [5.4, 1.97, 8.29], [4.83, 7.92, 10.37], [4.59, 7.73, 7.12], [0.37, 3.25, 9.55], [2.11, 5.13, 4.71], [7.87, 2.81, 9.69], [0.54, 8.34, 7.91], [9.24, 5.96, 9.27], [1.62, 1.31, 0.83], [2.84, 9.93, 9.04], [8.09, 2.1, 6.48], [0.79, 1.04, 7.27], [6.51, 10.07, 6.35], [7.92, 7.88, 7.39], [10.1, 10.51, 9.95], [2.33, 8.66, 4.7], [2.76, 3.59, 1.89], [8.0, 8.13, 0.89], [4.23, 3.65, 6.11], [6.94, 4.98, 6.61], [10.52, 3.51, 6.36], [6.71, 5.15, 0.57], [10.37, 7.57, 3.05], [7.24, 10.28, 9.74], [9.7, 9.77, 5.32], [7.44, 7.46, 4.39], [9.29, 4.81, 4.27], [2.92, 7.13, 2.39], [2.12, 1.85, 4.24]], "Ge": [[3.71, 0.28, 6.02], [4.58, 1.23, 0.82], [5.17, 9.58, 3.29], [4.82, 4.97, 8.92], [7.94, 2.72, 2.48], [1.88, 5.49, 7.9], [9.49, 0.04, 2.47], [5.88, 4.69, 3.68]], "O": [[7.29, 9.54, 8.05], [6.34, 4.13, 9.49], [3.47, 8.84, 6.19], [5.11, 0.49, 7.2], [6.06, 3.45, 6.31], [2.39, 0.01, 4.81], [3.67, 2.03, 5.42], [1.01, 2.13, 5.71], [2.59, 0.48, 7.56], [3.12, 0.46, 0.03], [7.21, 2.06, 8.09], [8.04, 0.98, 2.24], [2.51, 1.57, 2.41], [3.19, 7.79, 0.6], [2.52, 6.8, 4.17], [8.83, 9.22, 10.24], [5.69, 1.02, 9.96], [8.57, 8.3, 5.61], [4.2, 8.65, 8.77], [4.33, 4.6, 4.4], [0.48, 8.51, 4.47], [5.39, 6.2, 10.17], [4.34, 2.93, 1.05], [0.15, 0.24, 1.19], [0.65, 5.94, 9.55], [7.52, 3.41, 0.93], [1.03, 7.16, 1.8], [9.4, 3.46, 3.06], [7.8, 6.02, 7.8], [6.63, 3.1, 3.57], [8.94, 6.47, 3.53], [9.74, 2.09, 7.37], [9.52, 7.57, 8.31], [9.26, 4.05, 9.48], [6.36, 8.85, 0.28], [3.08, 5.5, 9.22], [2.94, 5.4, 1.54], [8.2, 6.37, 0.3], [6.07, 5.61, 2.23], [5.3, 0.26, 2.06], [0.94, 3.98, 7.93], [0.05, 9.88, 6.93], [4.2, 3.35, 8.19], [3.63, 8.74, 3.16], [7.97, 0.45, 5.68], [0.69, 1.38, 9.33], [5.23, 10.37, 4.86], [5.09, 5.93, 7.4], [2.77, 4.84, 6.42], [0.28, 5.04, 5.28], [6.51, 8.44, 3.17], [1.11, 9.31, 9.38], [9.07, 8.84, 2.35], [6.85, 5.73, 4.86], [10.14, 0.42, 3.99], [8.61, 3.87, 5.86], [1.98, 3.69, 3.59], [1.38, 3.16, 0.54], [6.2, 8.14, 6.27], [8.54, 1.1, 10.05], [1.69, 7.1, 7.24]]}}, "density": {"method": "The volume that VASP's r²SCAN+rVV10 gave after the learned potential's quench.", "known_error": "It was 4% from the measured density (root mean square) in 45 oxide glasses and dense films.", "g_per_cm3": 5.16}, "thermal_conductivity": {"method": "Calculated by the harmonic theory of Allen and Feldman, in r²SCAN+rVV10 without spin, by our plane-wave PAW DFT code. That relaxed the cell's atoms again at its volume, to 0.003 eV/Å, and found its force constants by perturbation theory, at 500 eV and Γ. They were interpolated to 4×4×4 wavevectors, with the long-ranged forces of the Born charges. A mode's diffusivity sums its couplings to the others by the heat flux, and we gave that sum's delta function a Gaussian's standard deviation of 1.1 meV, which is four spacings of the lower half of the modes. The modes have Bose–Einstein statistics, and the structure is frozen at every temperature. Anharmonicity, the long free paths of sound waves, any electrons' heat and a film's interfaces are left out.", "known_error": "It usually reads low, and it failed its check on films. For about 55 bulk oxide glasses at room temperature, it gave a median 0.8 of the measured value, and 0.65 to 1.1 for eight in ten. About a quarter of those were measured as diffusivities, which we multiplied by our own heat capacities. For 19 oxide and nitride films the median was 0.8 too, but that range was 0.5 to 1.6, and it predicted the changes between one laboratory's films no better than assuming none. In–Zn and In–Ga–Zn oxides read 0.45 to 0.75, and no oxide of Hf or Zr could be checked. Other temperatures are nearly unchecked, and the cold values can be much lower still, as Si₃N₄'s was at 100 K.", "at_300_k_w_per_m_k": 0.913, "along_x_y_and_z_at_300_k_w_per_m_k": [0.932, 0.892, 0.914], "by_temperature_w_per_m_k": {"100 K": 0.494, "150 K": 0.665, "200 K": 0.779, "250 K": 0.857, "300 K": 0.913, "400 K": 0.982, "500 K": 1.02, "600 K": 1.04}}, "dielectric_response": {"method": "Perturbation theory in r²SCAN+rVV10 by our DFT code, on a shifted 2×2×2 mesh, with the ions' part from the harmonic modes at Γ. One soft mode can dominate that part in a cell.", "known_error": "These weren't themselves checked against measurements. In 356 oxide cells both constants were a median 2% above those of a method in VASP, whose static constant erred by about 25% against measured oxides. That one was 1.6 to 1.8 times too high for five of nine films with much La or Zr, and only 0.4 to 0.6 of the four highest measured constants, those of Nb₂O₅, SrTa₂O₆, LaLuO₃ and a bismuth borate.", "electronic_dielectric_constant": 3.54, "static_dielectric_constant": 11.8, "mean_born_charges_e": {"Ga": 3.01, "Ge": 3.57, "O": -1.95}}, "run_times": ["r²SCAN+rVV10 relaxation, perturbation theory with a field and Allen–Feldman sums in our DFT code (99 atoms): 616 s on 16 vCPUs (AMD EPYC)."]}